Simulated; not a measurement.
{"formula": "Y4NpN5", "space_group": "I4/m", "property": "magnetic ground state among collinear orders", "method": {"name": "r²SCAN", "program": "dft", "known_error": "On compounds of Ce, Yb and the actinides in our tests, it told rightly whether a magnet has a net moment or is an antiferromagnet in 29 of 41, and gave moments to 30 of 43 that have no magnetic order."}, "notes": ["The moments are spins alone, and a site's is that within a sphere whose radius is about 0.4 of its atom's shortest bond.", "A label such as N1 counts that element's sites, in the structure's order.", "The values with spin–orbit coupling rest on a further run, with no atom moved and the spins started along c. All the others leave it out. A small change in an actinide's spin doesn't show that the coupling matters little.", "A partly filled 5f shell has several states in r²SCAN, and a calculation can end in one that is up to 0.1 eV per atom above the lowest, with another gap and another ranking of the magnetic orders. In our tests, r²SCAN's volumes for metals with moments on uranium, plutonium or americium ran from 6% too small to 15% too large.", "The moments on neptunium are the spins alone, without the orbital moment, which opposes the spin and is usually as large or larger. The real moments on neptunium, and their order, may be quite different, and in many such metals they vanish.", "DFT can miss strong correlation in the 5f bands of neptunium, so the real states at the Fermi level may be quite different.", "r²SCAN can give a metal moments that are too large, or that the real one lacks, and can choose the wrong order."], "caution": "Some of these results are doubtful; see the notes after them.", "values": {"magnetic_order": "antiferromagnetic", "kind_of_order_is_decided_in_this_method": true, "net_moment_μB_per_formula_unit": 0.0, "site_moments_μB": {"Np": [2.66, -2.66], "N1": [0.06, -0.06], "N2": [0.03, -0.03]}, "with_spin_orbit": {"sizes_of_spin_moments_μB": {"Np": 2.49}}, "without_it_on_the_same_k_points": {"sizes_of_spin_moments_μB": {"Np": 2.66}}, "list_of_orders": [{"order": "the ground state's order (spins opposed in none of the Np–Np pairs at 4.90 Å and half at 6.00 Å)", "energy_meV_per_magnetic_atom": -8.6}, {"order": "spins opposed in none of the Np–Np pairs at 4.90 Å and all at 6.00 Å", "energy_meV_per_magnetic_atom": -4.3}, {"order": "parallel spins", "energy_meV_per_magnetic_atom": 0}, {"order": "spins opposed in all of the Np–Np pairs at 4.90 Å and half at 6.00 Å", "energy_meV_per_magnetic_atom": 1.0}]}, "structure": {"cell": {"a": 7.743, "c": 4.903}, "sites": [["Y", "8h", 0.1987, 0.4007, 0], ["Np", "2a", 0, 0, 0], ["N", "2b", 0, 0, 0.5], ["N", "8h", 0.0966, 0.7057, 0]], "relaxed_in": "r²SCAN", "starting_structure": "a calculated one from the Alexandria database"}, "ground_state": {"method": "r²SCAN", "program": "dft", "energy_above_hull_meV_per_atom": 0}, "notes_on_the_results": {"notes": ["By their coarse meshes of k-points, the list's energies can be several meV off.", "Spins are parallel out to 4.90 Å, and opposed in half of the Np–Np pairs at 6.00 Å and in all at 7.74 Å. The spins form alternating (110) layers, 5.5 Å apart. The pairs that N bridges at over 140° are Np–N–Np at 4.90 Å (180°), all parallel.", "This is the lowest state found from seven collinear starts. The list's distances and energies, per Np, are from rougher runs with fewer k-points, on the structure relaxed from parallel spins. With the full k-points, and relaxed only where that promised a gain, this state lies 5.9 meV per Np below parallel spins. Relaxing this order promised next to no gain, so its structure is the one to which the parallel start relaxed. The list leaves out the state without moments, which lies at +1533."]}}